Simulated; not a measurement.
{"formula": "TiNiPdPt", "space_group": "I-4m2", "property": "orbital make-up of the electronic states", "method": {"name": "r²SCAN, with Löwdin's projections of the states", "program": "our DFT code", "known_error": "In our tests on 61 crystals, our DFT code and VASP agreed within 0.05 eV on a centre and 1 point on a share nine times in ten, but another choice of orbitals often changes a share by 10 to 60% of itself, and typically moves a centre by 0.1 eV, or by 0.3 for an early metal's d and 0.7 for a metal's p."}, "notes": ["Our DFT code projects the states on free atoms' orbitals, made orthogonal by Löwdin's method, and our own script averages over energy, so counts and shares are approximate.", "A shell's centre is the mean energy of the middle 80% of its filled states, over all its element's atoms, and its marks are the means around their 10% and 90% points. Its count includes its share of the bonds, so a formally empty shell has one too.", "Energies are from the Fermi level, and states are counted down to −12 eV, or −17 for Ti 3d. A shell may have gaps between its marks, so its centre is a mean and needn't be a level. Weight in a distant band can pull a mark far out, and the centre too.", "Densities of states are of both spins, and are converged to about 5%, except beside narrow peaks and in dips. Those at the Fermi level are averaged over about 0.1 eV, so beside a steep edge they take in its tail.", "The rest of the states lies in shells that aren't named, such as most elements' outer s, or in no orbital, as between the atoms. Most metals' empty p shells aren't projected on, so their neighbours' counts and shares take in part of that weight.", "These states are calculated without spin–orbit coupling, which would split Pt 5d."], "caution": "The crystal's structure or ground state is in some doubt; see the notes after the results.", "values": {"filled_shells": {"Ti 3d": {"electrons_per_atom": 2.8, "centre_eV": -2.51, "lower_mark_eV": -5.3, "upper_mark_eV": -0.5}, "Ni 3d": {"electrons_per_atom": 8.8, "centre_eV": -1.48, "lower_mark_eV": -3.4, "upper_mark_eV": -0.5}, "Pd 4d": {"electrons_per_atom": 9.2, "centre_eV": -3.47, "lower_mark_eV": -5.3, "upper_mark_eV": -1.3}, "Pt 5d": {"electrons_per_atom": 9.0, "centre_eV": -3.78, "lower_mark_eV": -5.4, "upper_mark_eV": -1.2}}, "states_at_the_fermi_level_per_eV_per_atom": 0.56, "mean_states_per_eV_per_atom_in_ranges_from_the_fermi_level": {"−1.5 to 0 eV": 1.48, "−0.3 to 0 eV": 0.82, "0 to 0.3 eV": 0.48, "0 to 1.5 eV": 0.62}, "shares_at_the_fermi_level_percent": {"Ni 3d": 38, "Ti 3d": 19, "Pt 5d": 16, "Pd 4d": 12, "the rest": 15}, "states_at_the_fermi_level_per_eV_per_atom_of_its_element": {"Ti 3d": 0.42, "Ni 3d": 0.86, "Pd 4d": 0.28, "Pt 5d": 0.37}}, "structure": {"cell": {"a": 3.762, "c": 7.85}, "sites": [["Ti", "2a", 0, 0, 0], ["Ni", "2c", 0, 0.5, 0.25], ["Pd", "2d", 0, 0.5, 0.75], ["Pt", "2b", 0, 0, 0.5]], "relaxed_in": "r²SCAN", "starting_structure": "a calculated one from the Alexandria database"}, "ground_state": {"method": "r²SCAN", "program": "our DFT code", "energy_above_hull_meV_per_atom": 87, "magnetic_order": "ferromagnetic", "kind_of_order_is_decided_in_this_method": false}, "notes_on_the_results": {"notes": ["Within 1.5 eV of the Fermi level the density of states, per eV and atom and averaged over about 0.1 eV, is highest (1.88) at −1.30 eV. Within 1.5 eV of the Fermi level it is lowest (0.40) at +0.45 eV.", "The remaining notes are on the crystal's structure and ground state.", "The magnetic order is undecided, since the lowest states are too close to rank with confidence. DFT often gives a metal weak moments that the real one lacks, so this one's may not be real."]}, "run_times": {"this_property": ["Our DFT code, r²SCAN single point with density of states (4 atoms, 11×11×11 k-mesh, 19×19×19 k-mesh for the density of states, spin-polarised): 41 s on 16 vCPUs (Intel Xeon)."]}}